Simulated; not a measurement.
{"formula": "NiMn2N2", "space_group": "C2/m", "property": "magnetic ground state among collinear orders", "method": {"name": "r²SCAN", "program": "our DFT code", "known_error": "On metals of V to Ni other than oxides and halides in our tests, it told rightly whether a magnet has a net moment or is an antiferromagnet in 82 of 96, made strong magnets' net moments 14% too large on average, and gave moments to 13 of 22 that have no magnetic order. Its competing phases and elements may have used any of our builds. Put on one zero, their energies agreed within 0.13 meV per atom in nine of ten, but about one magnetic run in fifty ended in another state."}, "notes": ["The moments are spins alone, and a site's is that within a sphere whose radius is about 0.4 of its atom's shortest bond.", "A label such as Mn1 counts that element's sites, in the structure's order.", "Plain r²SCAN's moments in the antiferromagnetic metals that we tested were about right where the measured ones are large, but 1 to 2 μB too high where those are about 2 μB or less. Plain r²SCAN also gives moments, small or large, to many metals that have no magnetic order."], "caution": "Some of these results are doubtful; see the notes after them.", "values": {"magnetic_order": "antiferromagnetic", "kind_of_order_is_decided_in_this_method": true, "net_moment_μB_per_formula_unit": 0.0, "site_moments_μB": {"Mn1": [2.95, -2.95], "Mn2": [2.83, -2.83], "N1": [0.1, -0.1], "N2": [0.06, -0.06]}, "list_of_orders": [{"order": "the ground state's order (spins opposed in all of the Mn1–Mn1 pairs at 2.85 Å, all of the Mn1–Mn2 pairs at 2.89 Å, none of the Mn2–Mn2 pairs at 3.63 Å and none of the Mn1–Mn2 pairs at 3.98 Å)", "energy_meV_per_magnetic_atom": -188}, {"order": "spins opposed in all of the Mn1–Mn1 pairs at 2.85 Å, all of the Mn1–Mn2 pairs at 2.89 Å, all of the Mn2–Mn2 pairs at 3.63 Å and none of the Mn1–Mn2 pairs at 3.98 Å", "energy_meV_per_magnetic_atom": -165}, {"order": "spins opposed in none of the Mn1–Mn1 pairs at 2.85 Å, all of the Mn1–Mn2 pairs at 2.89 Å, none of the Mn2–Mn2 pairs at 3.63 Å and all of the Mn1–Mn2 pairs at 3.98 Å", "energy_meV_per_magnetic_atom": -154}, {"order": "parallel spins on Mn1 and Mn2 with Ni opposed", "energy_meV_per_magnetic_atom": 0}]}, "structure": {"cell": {"a": 11.035, "b": 3.061, "c": 7.37, "beta": 118.35}, "sites": [["Ni", "4i", 0.1254, 0, 0.0969], ["Mn", "4i", 0.1358, 0, 0.4632], ["Mn", "4i", 0.3876, 0, 0.2158], ["N", "4i", 0.0193, 0, 0.8153], ["N", "4i", 0.2794, 0, 0.3587]], "relaxed_in": "r²SCAN", "starting_structure": "a calculated one from the Alexandria database"}, "ground_state": {"method": "r²SCAN", "program": "our DFT code", "energy_above_hull_meV_per_atom": 178}, "repeats": [{"of": "relaxation and ground state", "report": ["VASP relaxed NiMn₂N₂ again in r²SCAN, from our DFT code's structure but with its own starting spins, with VASP's own PAW files and energies of the elements. Our DFT code's values are in brackets.", "It has space group C2/m, with a = 11.049 Å (11.035 Å), b = 3.074 Å (3.061 Å), c = 7.367 Å (7.370 Å), β = 118.43° (118.35°), and no atom shifted by more than 0.006 Å within the cell.", "Formation energy: −0.296 eV per atom (−0.295).", "Volume: 11.00 Å³ per atom (10.95).", "Gap: 0.00 eV (0.00).", "Net moment: 0.00 μB per formula unit (0.00).", "Largest site moment: 2.96 μB (2.95).", "Magnetism: antiferromagnetic, with no net moment. Spins are opposed in all of the Mn1–Mn1 pairs at 2.77 Å and in all of the Mn1–Mn2 pairs at 2.91 Å. The pairs that N bridges at over 140° are Mn–N–Mn at 3.98 Å (171°), all parallel. The moments within atomic spheres, whose radii are about 0.4 of each atom's shortest bond and so grow with it, are Mn1 ±2.96, Mn2 ±2.87, N1 ±0.10, N2 ±0.06 μB.", "This is the lowest state found from 44 collinear starts. On the structure relaxed from parallel spins, rougher runs with fewer k-points give the states these energies in meV per Mn, by the share of pairs that are opposed: this order (all of Mn1–Mn1 at 2.85 Å, all of Mn1–Mn2 at 2.89 Å, none of Mn2–Mn2 at 3.64 Å and none of Mn1–Mn2 at 3.98 Å), −187; all of Mn1–Mn1 at 2.85 Å, all of Mn1–Mn2 at 2.89 Å, all of Mn2–Mn2 at 3.64 Å and none of Mn1–Mn2 at 3.98 Å, −164; none of Mn1–Mn1 at 2.85 Å, all of Mn1–Mn2 at 2.89 Å, none of Mn2–Mn2 at 3.64 Å and all of Mn1–Mn2 at 3.98 Å, −149; parallel on Mn1 and Mn2 with Ni opposed, 0. With each relaxed and with the full k-points, this state lies 214 meV per Mn below the state whose large Mn spins are parallel. The list leaves out further states, from −128 up."], "run_times": {"this_calculation": ["VASP, r²SCAN single point (10 atoms, 48 k-points, spin-polarised, light settings): 3.8 min on 4 vCPUs (Intel Xeon).", "VASP, r²SCAN single point, 49 runs (spin-polarised): from 3.2 min (10 atoms, 200 k-points, light settings) to 2.4 h (20 atoms, 144 k-points, light settings) on 16 vCPUs, summing to 18 h.", "The learned potential PET-OMat, finite-difference Hessian to precondition DFT's relaxation, 5 runs: from 10 s (10 atoms) to 12 s (20 atoms) on 4 vCPUs, summing to 54 s.", "VASP, r²SCAN relaxation, 2 runs (10 atoms, 200 k-points, spin-polarised): 17 min (5 steps) and 43 min (7 steps) on 16 vCPUs (Intel Xeon).", "VASP, r²SCAN relaxation, 3 runs (20 atoms, spin-polarised): from 51 min (90 k-points, 6 steps) to 66 min (225 k-points, 4 steps) on 32 vCPUs (AMD EPYC), summing to 3.0 h.", "VASP, r²SCAN single point with band energies (20 atoms, 225 k-points, bands at 168 k-points, spin-polarised): 76 min on 32 vCPUs (AMD EPYC).", "Together these used 436 vCPU-hours."]}}], "notes_on_the_results": {"notes": ["By their coarse meshes of k-points, the list's energies can be several meV off.", "The crystal lies 178 meV per atom above another structure of this formula, one from the Materials Project in space group I4/mmm.", "Spins are opposed in all of the Mn1–Mn1 pairs at 2.77 Å and in all of the Mn1–Mn2 pairs at 2.90 Å. The pairs that N bridges at over 140° are Mn–N–Mn at 3.98 Å (170°), all parallel.", "This is the lowest state found from 49 collinear starts. The list's distances and energies, per Mn, are from rougher runs with fewer k-points, on the structure relaxed from parallel spins. With the two compared states relaxed and with the full k-points, this state lies 216 meV per Mn below the state whose large Mn spins are parallel. The list leaves out further states, from −129 up."]}}